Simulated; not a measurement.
{"formula": "KNa2In3Cl6", "space_group": "C2/m", "property": "refractive index and optical absorption", "method": {"name": "r²SCAN+rVV10 by independent particles, moved to HSE06's gap, without excitons, local fields, phonons or spin–orbit coupling", "program": "dft", "known_error": "In our tests on 54 crystals with direct gaps over 1.2 eV, it missed the refractive index measured below the gap by 3% on average, while Abbe numbers were about a quarter too high, and absorption near the edge was often only half the measured."}, "notes": ["The onsets share the error of HSE06's gap. In our tests on 31 oxides and halides of Zn, Cd, Ga, In, Ge, Sn or Sb, HSE06's gap was nearly always narrower than the measured one, by 0.55 eV on average.", "Coordinates of k are in the reciprocal axes of the conventional cell.", "The remaining notes are on the crystal's structure and ground state.", "The gap of a halide in r²SCAN+rVV10 is typically 25 to 35% too narrow, by our tests."], "structure": {"cell": {"a": 19.178, "b": 4.158, "c": 8.713, "beta": 105.69}, "sites": [["K", "2a", 0, 0, 0], ["Na", "4i", 0.3251, 0, 0.6654], ["In", "2c", 0, 0, 0.5], ["In", "4i", 0.3356, 0, 0.1908], ["Cl", "4i", 0.1826, 0, 0.1149], ["Cl", "4i", 0.1776, 0, 0.5619], ["Cl", "4i", 0.4703, 0, 0.7394]], "relaxed_in": "r²SCAN+rVV10", "starting_structure": "a calculated one from the Alexandria database"}, "values": {"refractive_index_at_long_wavelengths": 1.94, "electronic_permittivity": 3.78, "refractive_index_at_589_nm": 2.03, "refractive_index_at_589_nm_by_polarisation": {"at 34° from a": 2.01, "along b": 2.04, "at 50° from c": 2.04}, "birefringence_at_long_wavelengths": 0.007, "birefringence_at_589_nm": 0.03, "abbe_number": 14, "onset_of_direct_absorption_at_1_per_μm_eV": 3.53, "onset_above_band_gap_eV": 0.14, "onset_of_direct_absorption_at_10_per_μm_eV": 3.8, "direct_absorption_at_589_nm_per_μm": 0, "efficiency_of_an_ideal_solar_cell_0.5_μm_thick_by_direct_absorption_percent": 1.0}, "ground_state": {"method": "r²SCAN+rVV10", "program": "dft", "energy_above_hull_meV_per_atom": 71, "magnetic_order": "none"}, "notes_on_the_results": {"notes": ["Every transition is moved up by 0.53 eV, which makes the least direct gap 3.50 eV, as in HSE06. The band gap in HSE06 is 3.39 eV, and without phonons nothing is absorbed between the two.", "The transition across r²SCAN+rVV10's least direct gap, at a point near k = (0.92, 0.47, −0.04), is weak: its Kane energy 2|p|²/m is 0.15 eV, as a mean over polarisations. The first transition at that point whose mean Kane energy is 1 eV or more lies 0.27 eV higher.", "Some polarisation reaches 1 per μm at 3.50 eV, and at 3.92 eV all of them do, a spread of 0.41 eV. The first polarisation lies at 49° from a and the last at 36° from c, 87° apart.", "Up to 11 eV, the mean ε₂, smoothed by 0.1 eV, has peaks of 3.7 at 4.0 eV, 5.9 at 5.9 eV, 3.8 at 7.9 eV and 2.4 at 9.7 eV."]}, "run_times": {"this_property": ["HSE06 single point with band energies (12 atoms, 36 k-points, bands at 4 k-points): 29 s on 16 vCPUs (Intel Xeon).", "r²SCAN+rVV10 single point with independent-particle optics (12 atoms, 60 k-points, 30-point k-mesh for the optics, 114 bands, k·p interpolation between the k-points): 49 s on 4 vCPUs (Intel Xeon).", "r²SCAN+rVV10 single point with independent-particle optics (12 atoms, 60 k-points, 1 k-point for the optics, 26 empty bands): 31 s on 4 vCPUs (Intel Xeon).", "Together these used 13 vCPU-minutes."]}}